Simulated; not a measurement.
{"formula": "CeOs2", "space_group": "Fd-3m", "property": "Mössbauer parameters", "of": {"nucleus": "189Os"}, "method": {"name": "r²SCAN", "program": "dft", "known_error": "These runs use's own PAW data, which differ from the ground state's."}, "notes": ["The parameters are for atoms at rest. Velocities are for the γ ray of 36.2 keV. The coupling is eQVzz, for the ground level's tabulated quadrupole moment Q of +860 mb (Stone, IAEA, INDC(NDS)-0833, 2021).", "The isomer shift is against a source of ¹⁸⁹Ir, from the density at the nucleus by a straight line that is fitted to the measured shifts of 5 sites. So few sites, none of them in an alloy, make the known error itself unsure, and three of them are complex ions, which we calculated in salts of our own choice. We haven't compared this nucleus's calculated couplings with measured ones.", "Spin–orbit coupling is left out, which can move the gradients at and beside Ce and Os. In our tests it moved some heavy elements' by next to nothing, and Bi's in Bi₂Se₃ by over half.", "The remaining notes are on the crystal's structure and ground state.", "A real form can lie above another if it is made at high pressure or temperature. DFT can also misrank two forms, as r²SCAN puts rutile above anatase, and hcp Co above bcc.", "r²SCAN leaves the 4f electron of trivalent Ce at the Fermi level, which can make an insulator a metal. A partly filled 4f shell has several states in r²SCAN, and a calculation can end in one that is up to 0.1 eV per atom above the lowest."], "caution": "The crystal's structure or ground state is in some doubt; see the notes after the results.", "values": {"sites": {"Os": {"isomer_shift_mm_per_s": -1.56, "quadrupole_coupling_mm_per_s": -19.75, "Vzz_1e21_V_per_m2": -27.7, "asymmetry": 0, "Vzz_axis": "along ⟨111⟩"}}}, "structure": {"origin_choice": 2, "cell": {"a": 7.591}, "sites": [["Ce", "8a", 0.125, 0.125, 0.125], ["Os", "16d", 0.5, 0.5, 0.5]], "relaxed_in": "r²SCAN", "starting_structure": "a measured one from the Crystallography Open Database"}, "ground_state": {"method": "r²SCAN", "program": "dft", "energy_above_hull_meV_per_atom": 15, "magnetic_order": "none"}, "notes_on_the_results": {"notes": ["By Löwdin's projections in the DFT code, Os's d orbitals hold 6.91 electrons, and dxy + dx²−y² − (dxz + dyz)/2 − dz² is +0.22, with z along the axis of Vzz. These counts move charge from anions to cations, so they compare only between sites with like neighbours, and to about 0.03 electron. A positive imbalance makes Vzz more positive, but uneven p orbitals, which aren't counted, often outweigh it.", "The remaining notes are on the crystal's structure and ground state.", "The crystal lies 15 meV per atom above another structure of this formula, one from the Materials Project in space group P6_3/mmc."]}, "run_times": {"this_property": ["r²SCAN single point with electric field gradients (6 atoms, 15×15×15 k-mesh): 63 s on 4 vCPUs (Intel Xeon).", "r²SCAN single point with electric field gradients on a coarser k-mesh as a check (6 atoms, 12×12×12 k-mesh): 31 s on 4 vCPUs (Intel Xeon).", "r²SCAN single point (6 atoms, 9×9×9 k-mesh): 18 s on 4 vCPUs (AMD EPYC).", "Together these used 7.5 vCPU-minutes."]}}